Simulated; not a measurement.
{"formula": "In(SeO3)F", "space_group": "P2_1/m", "property": "electric field gradients and quadrupole couplings", "method": {"name": "r²SCAN", "program": "dft", "known_error": "In our tests on 74 crystals, 83 quadrupole couplings of various elements lay typically 10% from the measured ones, and within 25% four times in five, though small ones can be far off."}, "notes": ["The gradients are for atoms at rest. Vzz is the tensor's principal value of largest size. A coupling is the size of eQVzz/h, for the isotope's tabulated quadrupole moment Q (Stone, IAEA, INDC(NDS)-0833, 2021). A site's number counts its element's sites in the structure's order.", "Spin–orbit coupling is left out, which can move the gradients at and beside In. In our tests it moved some heavy elements' by next to nothing, and Bi's in Bi₂Se₃ by over half.", "The remaining notes are on the crystal's structure and ground state.", "The gap in r²SCAN is typically 20 to 30% too narrow, by our tests."], "values": {"sites": {"In": {"Vzz_1e21_V_per_m2": 4.01, "asymmetry": 0.56, "Vzz_axis": "towards a neighbouring F", "isotope": "115In", "quadrupole_coupling_size_MHz": 74.8, "highest_NQR_line_MHz": 12.1}, "Se": {"Vzz_1e21_V_per_m2": -34.3, "asymmetry": 0.16}, "O1": {"Vzz_1e21_V_per_m2": 13.4, "asymmetry": 0.08, "isotope": "17O", "quadrupole_coupling_size_MHz": 8.28, "highest_NQR_line_MHz": 2.48}, "O2": {"Vzz_1e21_V_per_m2": 14.0, "asymmetry": 0.48, "isotope": "17O", "quadrupole_coupling_size_MHz": 8.68, "highest_NQR_line_MHz": 2.5}, "F": {"Vzz_1e21_V_per_m2": 13.0, "asymmetry": 0.07}}}, "structure": {"cell": {"a": 4.235, "b": 6.757, "c": 6.336, "beta": 95.54}, "sites": [["In", "2e", 0.0451, 0.25, 0.1266], ["Se", "2e", 0.8296, 0.25, 0.637], ["O", "2e", 0.1155, 0.25, 0.4714], ["O", "4f", 0.0421, 0.5722, 0.1787], ["F", "2e", 0.5433, 0.25, 0.1364]], "relaxed_in": "r²SCAN", "starting_structure": "a calculated one, made by putting other elements into a structure from the Materials Project or the Crystallography Open Database and relaxing it with the learned potential PET-OMat"}, "ground_state": {"method": "r²SCAN", "program": "dft", "energy_above_hull_meV_per_atom": 10, "magnetic_order": "none"}, "notes_on_the_results": {"notes": ["By Löwdin's projections, In's p orbital along the axis of Vzz holds 0.32 electrons, and the two across it 0.39 each on average. These counts move charge from anions to cations, so they compare only between sites with like neighbours, and to about 0.03 electron. In our tests an imbalance of under 0.2 electron followed the gradient poorly.", "The remaining notes are on the crystal's structure and ground state.", "The crystal lies 10 meV per atom above another structure of this formula, one from OQMD in space group P-1."]}, "run_times": {"this_property": ["r²SCAN single point with electric field gradients (12 atoms, 216 k-points): 15 s on 4 vCPUs (AMD EPYC).", "r²SCAN single point (12 atoms, 216 k-points): 20 s on 4 vCPUs (AMD EPYC).", "Together these used 2.3 vCPU-minutes."]}}